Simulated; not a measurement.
{"material": "amorphous Ga₁₂Se₅₃S₃₅", "family": "infrared chalcogenide glasses", "design": {"base": "Se", "second": "S", "second_percent": 35, "third": "Ga", "third_percent": 12, "fourth": null, "fourth_percent": 0}, "nominal_atomic_percent": {"Ga": 12.0, "S": 35.0, "Se": 53.0}, "method": "One cell of this glass, which learned potentials quenched from the melt and DFT then relaxed. One cell's values scatter about the glass's. The melts were cooled under a load, which was chosen to bring six trial glasses near their measured densities. So fast a quench leaves more disorder than a real glass has, and the composition may really crystallise or unmix. VASP then calculated the cells in r²SCAN+rVV10 at one k-point, without spin. A cell counts as relaxed if no force is over 0.15 eV/Å. A learned potential proposes how the ions follow a strain or a field, and directions in which it slides are pinned. That can leave one cell's modulus a fifth too high. The moduli are Voigt's averages, an upper bound. Neighbours are counted within 0.4 Å of the sum of their covalent radii but not across four-membered rings, and their means are over the atoms. The mean bond length averages each kind of bond's median. The formation energy is from the elements' crystals and molecules, whose runs had their own cutoff and k-meshes, with no correction. The electrons' responses are plain r²SCAN's. The spectrum is of independent electrons on a finer mesh, with the empty bands raised by HSE06's shift. Tauc's line is fitted where α is 100,000 to 400,000 per cm. The index is at 1550 nm, from that spectrum alone. The index leaves out the defects' absorption, below the Tauc gap or under 0.25 eV in r²SCAN. A nearly gapless cell's index can be a fifth from the others'.", "check_against_measurements": {"summary": "Against measurements on chalcogenide films and glasses, this method's mean error, and its root-mean-square error in a change, were: density 3% low and 4% (32 cases, and 1 with no value); Young's modulus 14% low and 20% (32 cases); index 7% high and 11% (18 cases); dielectric constant κ 4% high and 24% (8 cases, and 2 with no value); Tauc gap 22% low and 29% (27 cases). Over amorphous materials of all sorts, they were 1% high and 2% for 50 bond lengths, and 1% high and 13% for 53 coordination numbers. Between like materials the Tauc gap did no better than predicting no change. There were too few cases to judge dielectric constant κ. No formation energy or thermal conductivity was compared.", "properties": {"density": {"bar": "met", "least_change_taken_as_resolved": "10%"}, "Young's modulus": {"bar": "missed, with an error in a change of 20%, against a bar of 13% and 44% for predicting no change", "least_change_taken_as_resolved": "22%"}, "refractive index": {"bar": "missed, with an error in a change of 11%, against a bar of 3.5% and 22% for predicting no change", "least_change_taken_as_resolved": "13%"}, "mean bond length": {"bar": "missed, with an error in a change of 2.7% among films, against a bar of 2% and 22% for predicting no change", "least_change_taken_as_resolved": "4%"}, "mean coordination number": {"bar": "missed, with an error in a change of 13% (15% among films), against a bar of 10% and 69% for predicting no change", "least_change_taken_as_resolved": "17%"}}, "failed": {"Tauc gap, between like materials": "an error in a change of 29%, against a bar of 9% and 24% for predicting no change"}}, "atoms_in_the_cell": {"Ga": 12, "S": 35, "Se": 53}, "density_g_per_cm3": 3.609, "youngs_modulus_gpa": 15.372, "mean_coordination": 2.34, "mean_bond_length_angstrom": 2.296, "formation_energy_ev_per_atom": -0.098, "bulk_modulus_gpa": 12.37, "shear_modulus_gpa": 5.945, "failures": [], "structure_from_the_learned_potential": {"cubic_cell_side_angstrom": 14.177, "positions_angstrom": {"Ga": [[13.758, 5.018, 8.328], [0.342, 13.062, 9.19], [11.029, 6.329, 11.0], [0.737, 0.92, 12.356], [11.816, 10.183, 5.297], [10.082, 6.398, 7.666], [12.786, 8.46, 8.672], [2.182, 7.266, 8.915], [1.381, 0.362, 5.734], [1.168, 10.255, 6.921], [1.322, 10.056, 10.644], [13.443, 1.6, 8.314]], "S": [[6.149, 10.593, 3.458], [10.688, 0.796, 6.608], [1.903, 11.427, 8.882], [12.455, 6.662, 7.34], [13.335, 6.556, 1.652], [6.182, 7.948, 5.332], [12.981, 5.103, 10.634], [13.733, 11.005, 11.964], [13.683, 13.814, 7.175], [3.883, 8.094, 10.267], [1.741, 5.057, 8.741], [1.511, 2.774, 13.39], [0.346, 8.07, 10.115], [2.487, 6.335, 13.434], [10.116, 10.044, 2.448], [11.445, 12.309, 4.552], [7.07, 3.25, 12.31], [7.592, 11.759, 4.388], [7.257, 10.647, 10.451], [10.311, 13.99, 1.123], [10.961, 6.464, 13.29], [8.126, 11.609, 13.523], [12.954, 3.353, 7.084], [2.927, 12.93, 5.741], [11.875, 2.668, 1.759], [12.193, 5.727, 3.152], [8.881, 10.978, 11.771], [13.215, 9.213, 3.793], [4.508, 7.062, 2.107], [2.843, 7.178, 3.317], [7.325, 4.858, 13.451], [7.797, 2.809, 1.411], [3.179, 9.455, 11.698], [9.79, 9.222, 5.671], [9.621, 8.658, 7.655]], "Se": [[1.023, 1.12, 9.901], [2.226, 3.763, 2.448], [12.899, 5.534, 13.959], [4.715, 13.357, 0.545], [3.596, 5.213, 11.886], [5.78, 2.701, 7.383], [4.12, 0.845, 3.434], [12.942, 10.452, 7.429], [12.328, 9.283, 12.495], [7.043, 13.655, 8.38], [2.14, 8.149, 6.708], [12.626, 0.934, 12.999], [8.846, 1.991, 6.18], [6.867, 9.84, 14.15], [10.068, 0.144, 10.536], [7.562, 13.672, 3.32], [8.458, 8.169, 14.137], [12.601, 12.231, 10.476], [10.126, 12.869, 6.236], [2.697, 5.198, 4.26], [10.749, 1.06, 2.881], [4.27, 2.745, 2.007], [5.343, 12.705, 12.555], [6.19, 0.968, 4.544], [4.634, 6.097, 7.798], [3.64, 3.055, 12.859], [7.804, 0.536, 10.361], [12.282, 10.134, 2.004], [1.149, 12.334, 1.335], [13.029, 3.662, 3.331], [1.53, 11.412, 4.874], [11.134, 1.944, 9.36], [1.221, 0.422, 2.016], [11.117, 8.811, 10.455], [3.912, 1.418, 7.86], [1.947, 13.012, 12.451], [4.872, 9.757, 5.014], [12.103, 3.154, 11.344], [9.259, 5.542, 9.728], [3.776, 13.744, 11.148], [3.757, 7.873, 0.174], [9.653, 3.733, 4.801], [2.158, 2.419, 6.644], [7.971, 11.489, 8.581], [3.408, 11.691, 1.604], [8.748, 5.61, 5.832], [12.15, 13.206, 0.259], [7.25, 1.509, 13.933], [9.263, 8.047, 2.184], [9.197, 4.253, 0.426], [5.69, 4.403, 9.01], [14.037, 0.56, 3.892], [6.38, 7.69, 7.467]]}}, "structure_relaxed_by_dft": {"cubic_cell_side_angstrom": 14.14, "positions_angstrom": {"Ga": [[13.748, 5.0, 8.314], [0.437, 13.058, 9.157], [10.963, 6.392, 10.929], [0.609, 0.929, 12.28], [11.848, 10.194, 5.229], [10.108, 6.387, 7.591], [12.803, 8.467, 8.622], [2.201, 7.195, 8.956], [1.45, 0.356, 5.703], [1.291, 10.238, 6.927], [1.328, 10.049, 10.646], [13.417, 1.596, 8.274]], "S": [[6.038, 10.606, 3.537], [10.608, 0.773, 6.683], [2.011, 11.409, 8.902], [12.495, 6.656, 7.293], [13.338, 6.59, 1.604], [6.232, 7.901, 5.377], [12.922, 5.127, 10.623], [13.718, 11.012, 11.944], [13.704, 13.774, 7.142], [3.878, 7.927, 10.449], [1.763, 4.98, 8.837], [1.304, 2.906, 13.279], [0.37, 8.046, 10.112], [2.329, 6.4, 13.394], [9.93, 10.011, 2.519], [11.411, 12.338, 4.528], [6.779, 3.171, 12.354], [7.395, 11.846, 4.53], [7.297, 10.373, 10.334], [10.292, 13.944, 1.156], [10.964, 6.702, 13.23], [7.93, 11.353, 13.49], [12.934, 3.355, 7.035], [3.068, 12.942, 5.734], [11.888, 2.711, 1.691], [12.232, 5.744, 3.131], [8.756, 10.591, 11.817], [13.155, 9.242, 3.617], [4.437, 6.918, 2.145], [2.854, 6.953, 3.445], [7.175, 4.816, 13.397], [7.881, 2.763, 1.392], [3.216, 9.426, 11.722], [9.821, 9.229, 5.642], [9.681, 8.666, 7.626]], "Se": [[1.054, 1.205, 9.867], [2.108, 3.746, 2.23], [12.852, 5.617, 13.866], [4.802, 13.26, 0.483], [3.689, 5.331, 12.065], [5.873, 2.661, 7.389], [4.106, 0.997, 3.307], [13.011, 10.444, 7.352], [12.267, 9.184, 12.462], [7.083, 13.535, 8.332], [2.22, 8.09, 6.754], [12.472, 0.867, 12.936], [8.827, 2.004, 6.145], [6.603, 9.676, 0.089], [9.99, 0.289, 10.611], [7.514, 13.646, 3.317], [8.114, 7.934, 0.235], [12.664, 12.25, 10.428], [10.04, 12.846, 6.168], [2.672, 4.894, 4.217], [10.843, 1.07, 2.86], [4.222, 2.814, 1.746], [5.384, 12.743, 12.38], [6.209, 1.208, 4.319], [4.699, 6.061, 7.893], [3.446, 3.055, 12.948], [7.773, 0.709, 10.205], [12.05, 10.069, 1.875], [1.194, 12.247, 1.25], [13.056, 3.699, 3.282], [1.737, 11.364, 4.877], [11.108, 1.991, 9.321], [1.165, 0.388, 1.885], [11.117, 8.866, 10.361], [4.004, 1.342, 7.756], [2.019, 13.136, 12.491], [4.792, 9.631, 5.031], [11.994, 3.216, 11.325], [9.248, 5.509, 9.643], [3.813, 14.003, 11.166], [3.606, 7.857, 0.325], [9.608, 3.694, 4.681], [2.234, 2.42, 6.616], [8.139, 11.458, 8.624], [3.46, 11.639, 1.554], [8.79, 5.603, 5.729], [12.097, 13.094, 0.262], [7.227, 1.449, 13.95], [9.042, 8.012, 2.416], [9.134, 4.247, 0.296], [5.764, 4.329, 9.048], [14.071, 0.473, 3.85], [6.44, 7.664, 7.516]]}}, "run_times": ["melt and quench on a learned NEP in LAMMPS, and an anneal on PET-MAD-S 1.6, 6 runs (100 atoms): 1,373 to 1,753 s each on 4 vCPUs (AMD EPYC).", "r²SCAN+rVV10 relaxation in VASP, 6 runs (100 atoms): 722 to 2,032 s each on 16 vCPUs (AMD EPYC, Intel Xeon).", "r²SCAN response to a field in VASP, with no result, 3 runs: 70 to 172 s each on 16 vCPUs (AMD EPYC, Intel Xeon).", "r²SCAN+rVV10 elastic constants in VASP, 6 runs (100 atoms): 941 to 2,287 s each on 16 vCPUs (AMD EPYC, Intel Xeon).", "HSE06 levels in VASP, 4 runs (100 atoms): 193 to 2,098 s each on 16 vCPUs (AMD EPYC).", "r²SCAN optical spectrum in VASP, 4 runs (100 atoms): 478 to 864 s each on 16 vCPUs (AMD EPYC, Intel Xeon).", "r²SCAN response to a field in VASP (100 atoms): 2,545 s on 16 vCPUs (Intel Xeon).", "r²SCAN+rVV10 force constants in VASP (100 atoms): 1,038 s on 16 vCPUs (AMD EPYC)."]}